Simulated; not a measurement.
{"formula": "Ni5Ga2Ge", "space_group": "I4/mmm", "property": "optical response and colour of a metal", "method": {"name": "r²SCAN", "program": "dft", "known_error": "In our tests on 21 metals, its reflectance near 633 nm missed the measured one by 4 percentage points in the median, but by 19 to 28 in copper, TiN and AuAl₂, and in an earlier test by 38 in VN."}, "notes": ["The spectrum is that of independent particles, without local fields or spin–orbit coupling. The free electrons' damping isn't calculated, but taken as 0.1 eV. The transitions between bands are smeared by 0.1 eV, and their lifetimes, which would smooth peaks and dips, are left out.", "A reflectance is a flat surface's at normal incidence, and the colour is that of its mirror reflection in daylight. They and ε are means over polarisations. The film is free-standing and has that mean ε, and the sunlight is AM1.5G. The sphere is far smaller than the wavelength, and a value for a range is a mean over photon energy.", "The lowest plasmon is taken as the first energy at which ε₁ rises through zero with an ε₂ under 2, or under 5 if that zero is sharp. The strongest peak of energy loss can lie far higher. Over 8 eV ε₁ often grazes zero, so the plasmon can be many eV wide, and another zero could have counted. Its energy hasn't been tested against measurement."], "structure": {"cell": {"a": 3.662, "c": 13.734}, "sites": [["Ni", "2a", 0, 0, 0], ["Ni", "8g", 0, 0.5, 0.1251], ["Ga", "4e", 0, 0, 0.2448], ["Ge", "2b", 0, 0, 0.5]], "relaxed_in": "r²SCAN", "starting_structure": "a calculated one from the Alexandria database"}, "values": {"unscreened_plasma_energy_of_free_electrons_eV": 3.96, "least_unscreened_plasma_energy_over_polarisations_eV": 3.88, "polarisation_of_plasmon_and_onset": "none, as they are those of the mean ε", "lowest_plasmon_eV": 17.77, "interband_onset_eV": null, "reflectance_percent": {"450 nm": 47, "550 nm": 58, "633 nm": 64, "650 nm": 65}, "permittivity_at_633_nm": {"ε1": -9.7, "ε2": 17}, "interband_ε2": {"0.5 eV": 59, "0.75 eV": 69, "1 eV": 65, "1.25 eV": 43, "1.5 eV": 28, "2 eV": 16, "3 eV": 8.0, "5 eV": 12}, "plasmonic_quality_−ε1/ε2_at_633_nm": 0.58, "colour_CIELAB": {"L*": 81, "a*": 0, "b*": 11, "C*": 11}, "sunlight_absorbed_by_an_opaque_piece_percent": 37, "daylight_through_a_10_nm_film_percent": 30, "width_of_hyperbolic_range_eV": 0.0, "absorption_of_a_small_sphere_in_water_um2_per_um3": {"400 to 700 nm": 22, "700 to 1350 nm": 3.9}, "mean_interband_ε2_from_800_to_2500_nm": 53}, "ground_state": {"method": "r²SCAN", "program": "dft", "energy_above_hull_meV_per_atom": 67, "magnetic_order": "none"}, "notes_on_the_results": {"notes": ["The free electrons' plasma energy is 3.96 eV (3.9 across c and 4.1 along c). The mean ε₁ first rises through zero at 0.57 eV, but with an ε₂ of 67 that is too damped to count as a plasmon. The lowest zero that is sharp, or has little loss, is the plasmon at 17.77 eV.", "Up to 8 eV, the mean ε₂ of the transitions between bands has a local peak of 14 at 4.6 eV. It is already over 1 at 0.3 eV, the lowest energy that is looked at, so no onset is given. A clear window, in which it stays under 1 just above the plasmon, is looked for only where the plasmon lies under 5 eV.", "At 633 nm, by axis, ε is −6.5 + 15i across c and −16 + 20i along c. Depending on the polarisation, it reflects 59% across c and 72% along c, a contrast of 12 points by the unrounded values.", "Between 0.5 and 5 eV, a small sphere of it in water absorbs with its most prominent peak at 3.14 eV, where its cross-section for each volume is 34 μm² per μm³ and ε is −1.7 + 8.7i for the polarisation that absorbs most. The sphere's plasmon needs ε₁ near −3.5 and a small ε₂.", "From 4.98 eV to 5.73 eV, ε₁ is negative for one polarisation and positive for another, and that is the widest of several such stretches. But to count as hyperbolic it has to be larger in size than ε₂ in both, and no such range is 0.05 eV wide. Within that stretch it comes nearest at 5.40 eV, where ε is 0.94 + 11i across c and −1.5 + 11i along c."]}, "run_times": {"this_property": ["r²SCAN single point with independent-particle optics (8 atoms, 800 k-points, 400-point k-mesh for the optics, 123 bands, k·p interpolation between the k-points): 83 s on 4 vCPUs (Intel Xeon)."]}}